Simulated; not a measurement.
{"formula": "ScRu", "space_group": "Pm-3m", "property": "optical response and colour of a metal", "method": {"name": "r²SCAN", "program": "dft", "known_error": "In our tests on 21 metals, its reflectance near 633 nm missed the measured one by 4 percentage points in the median, but by 19 to 28 in copper, TiN and AuAl₂, and in an earlier test by 38 in VN."}, "notes": ["The spectrum is that of independent particles, without local fields or spin–orbit coupling. The free electrons' damping isn't calculated, but taken as 0.1 eV. The transitions between bands are smeared by 0.1 eV, and their lifetimes, which would smooth peaks and dips, are left out.", "A reflectance is a flat surface's at normal incidence, and the colour is that of its mirror reflection in daylight. They and ε are means over polarisations. The film is free-standing and has that mean ε, and the sunlight is AM1.5G. The sphere is far smaller than the wavelength, and a value for a range is a mean over photon energy. The dip is the lowest clear local minimum from 390 to 750 nm, and its place is only rough.", "The lowest plasmon is taken as the first energy at which ε₁ rises through zero with an ε₂ under 2, or under 5 if that zero is sharp. The strongest peak of energy loss can lie far higher. Over 8 eV ε₁ often grazes zero, so the plasmon can be many eV wide, and another zero could have counted. Its energy hasn't been tested against measurement."], "values": {"unscreened_plasma_energy_of_free_electrons_eV": 7.58, "lowest_plasmon_eV": 11.07, "interband_onset_eV": null, "reflectance_percent": {"450 nm": 40, "550 nm": 39, "633 nm": 28, "650 nm": 27}, "permittivity_at_633_nm": {"ε1": 3.7, "ε2": 6.4}, "dip_in_reflectance": {"wavelength_nm": 650, "reflectance_percent": 27}, "interband_ε2": {"0.5 eV": 18, "0.75 eV": 11, "1 eV": 3.3, "1.25 eV": 2.5, "1.5 eV": 3.5, "2 eV": 6.5, "3 eV": 11, "5 eV": 11}, "colour_CIELAB": {"L*": 68, "a*": -9, "b*": -3, "C*": 9}, "sunlight_absorbed_by_an_opaque_piece_percent": 38, "daylight_through_a_10_nm_film_percent": 38, "absorption_of_a_small_sphere_in_water_um2_per_um3": {"400 to 700 nm": 15, "700 to 1350 nm": 10}, "mean_interband_ε2_from_800_to_2500_nm": 7.1}, "structure": {"cell": {"a": 3.193}, "sites": [["Sc", "1a", 0, 0, 0], ["Ru", "1b", 0.5, 0.5, 0.5]], "relaxed_in": "r²SCAN", "starting_structure": "a measured one from the Crystallography Open Database"}, "ground_state": {"method": "r²SCAN", "program": "dft", "energy_above_hull_meV_per_atom": 0, "magnetic_order": "none"}, "notes_on_the_results": {"notes": ["The mean ε₁ first rises through zero at 1.84 eV, but with an ε₂ of 5.3 that is too damped to count as a plasmon. The lowest zero that is sharp, or has little loss, is the plasmon at 11.07 eV.", "Up to 8 eV, the mean ε₂ of the transitions between bands has a local peak of 22 at 3.9 eV. It is already over 1 at 0.3 eV, the lowest energy that is looked at, so no onset is given. A clear window, in which it stays under 1 just above the plasmon, is looked for only where the plasmon lies under 5 eV.", "Between 0.5 and 5 eV, a small sphere of it in water absorbs with its most prominent peak at 1.73 eV, where its cross-section for each volume is 35 μm² per μm³ and ε is −3.1 + 5.3i. By 5 eV that cross-section has risen further, to 42. The sphere's plasmon needs ε₁ near −3.5 and a small ε₂."]}, "run_times": {"this_property": ["r²SCAN single point with independent-particle optics (2 atoms, 2,048 k-points, 21 empty bands): 12 s on 4 vCPUs (Intel Xeon)."]}}